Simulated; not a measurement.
{"material": "amorphous SiO₂/largely crystalline HfO₂ with an oxide layer of 50% Ac and 50% Hg", "family": "dipole layers between amorphous silica and largely crystalline hafnia", "design": {"dopant": "Hg", "codopant": "Ac", "share": 50}, "added_cations_1e14_per_cm2": {"Ac": 3.63, "Hg": 3.63}, "method": "Learned potentials made this structure. NEP89 quenched the two films, and PET-MAD relaxed them, and then, with every mass set to 25 u, melted the middle of the stack at 5000 K, held it at 3200 K for 4.5 ps, cooled it to 1400 K in 9 ps and then to 100 K, and relaxed it. r²SCAN at 500 eV (PAW, Γ point, dipole correction) then relaxed it for up to 12 steps, towards 0.12 eV/Å. Atoms tagged 0 stayed where the potentials put them, and those tagged 2 moved as one body. The undoped stacks' and crystalline oxides' values were calculated beforehand in the DFT code, with the same PAW files. A threshold shift is the vacuum step of a blank, which is the same stack with a layer of HfO₂, less this stack's.", "check_against_measurements": "This method missed its check: for six elements, differences between mean shifts were 0.32 V off, where 0.25 was allowed and predicting no change gives 0.44. That supports a large change's direction, and not its size. The other quantities are unchecked. No measured shift was compared for Ac. No measured shift was compared for Hg.", "limits": "There is no silicon channel, gate metal or fixed charge, and the layer was put at the interface by hand. The potentials have no explicit long-range electrostatics. PET-MAD's energies favour large dipoles more than r²SCAN's do, so it probably exaggerates differences between layers. The slab's free faces can set its gap. The melt's height is fixed by an assumed volume for each oxide, which the added thickness mostly repeats.", "note": "This is one small glass. Its step scatters from glass to glass by 0.6 to 1.2 V, depending on the layer, so only the mean of many is a prediction. A state's shares are as the DFT code divides it among the atoms, and another division would give other shares.", "zero_of_the_shifts": "The blank only adds HfO₂ to HfO₂, which should shift nothing, yet its vacuum step lies 0.26 ± 0.05 V from that of the stack with no layer, for an unknown cause. So the zero of these shifts is unsure by about that much, and those from the blank were mostly more negative than the measured ones.", "r2SCAN": {"vacuum_step_hafnia_less_silica_eV": -1.556, "slab_gap_eV": 3.307, "highest_filled_state_shares": {"O": 0.93, "Si": 0.03, "Hf": 0.01, "Ac": 0.02, "Hg": 0.0}, "lowest_empty_state_shares": {"O": 0.41, "Si": 0.01, "Hf": 0.06, "Ac": 0.01, "Hg": 0.5}, "threshold_shift_V": -0.104, "largest_force_left_eV_per_angstrom": 0.727, "dopants": {"Ac": {"effective_coordination_number": 5.17, "oxygen_bond_angstrom": 2.54, "share_of_its_oxygens_on_Si": 0.71, "share_of_its_oxygens_on_Hf": 0.46}, "Hg": {"effective_coordination_number": 1.68, "oxygen_bond_angstrom": 2.111, "share_of_its_oxygens_on_Si": 0.57, "share_of_its_oxygens_on_Hf": 0.57}}, "Si_O_Si_bridges": 39, "oxygens_on_one_Si": 18, "O_O_bonds": 1}, "structure_from_the_learned_potentials": {"cell_angstrom": [10.5, 10.5, 29.0], "elements": "O O O O O O Si O O O O Si O Si O O O O O O Si Si O O O Si O O Si Si O O Si O O O Si Si O O O Si O Si O Si O O O O O Si Si Si O O Si Si O Si O Si O Si O O O Si O O O Si O Hf Hf O O Hf O Hf Hf O O Hf O O Hf O O O O O Hf Hf Hf O O O O O O Hf O Hf O O O Hf O Hf O Hf Hf Hf O O Hf O O O O O O Hf O O O O O O O O Hf O O O Hf Hf O O Hf Hf O O Ac O Ac O Hg O O O O O Ac Hg Hg O O Hg Ac O", "tags": "011100101001001010101011100101000010110010110100011001110010010011011101122211221122222221111111222122221222111221111121211112221121122121222111111111111111111111", "positions_angstrom": [[5.513, 0.102, 5.366], [9.505, 0.84, 9.695], [6.082, 8.062, 14.462], [6.087, 6.946, 10.084], [1.048, 9.253, 6.13], [4.401, 6.578, 8.254], [4.338, 3.502, 9.518], [0.268, 1.223, 5.325], [5.948, 9.865, 12.443], [9.171, 1.807, 7.311], [7.974, 6.078, 5.197], [4.674, 2.454, 15.163], [6.774, 4.021, 6.175], [9.333, 6.546, 7.938], [9.706, 2.561, 11.803], [2.059, 8.61, 8.443], [10.364, 8.778, 9.88], [5.366, 3.629, 8.257], [9.13, 6.611, 9.54], [2.837, 3.448, 8.816], [4.999, 7.789, 9.189], [8.251, 4.642, 5.975], [4.475, 4.854, 10.524], [9.887, 7.084, 12.006], [4.306, 0.939, 15.609], [6.03, 10.327, 8.38], [4.247, 4.987, 6.212], [6.348, 0.09, 9.922], [10.263, 1.562, 8.463], [1.474, 9.089, 9.918], [8.074, 7.434, 7.384], [4.642, 2.486, 5.958], [9.298, 1.867, 5.691], [9.106, 3.44, 5.253], [2.161, 9.514, 16.901], [2.879, 0.58, 5.865], [7.038, 9.99, 11.284], [0.618, 2.921, 12.551], [4.71, 0.629, 7.839], [7.489, 8.835, 5.27], [5.134, 2.08, 13.625], [4.408, 0.924, 6.249], [1.958, 8.314, 11.256], [10.495, 0.293, 13.755], [7.22, 0.104, 7.326], [5.602, 5.876, 11.152], [5.75, 8.758, 8.143], [9.016, 5.047, 7.365], [2.831, 7.26, 6.309], [1.749, 2.828, 11.338], [1.884, 0.12, 10.138], [1.318, 0.357, 6.245], [1.547, 7.996, 7.036], [1.535, 3.641, 9.83], [4.794, 6.644, 12.373], [1.342, 5.155, 10.234], [7.268, 7.373, 5.95], [4.265, 6.544, 6.632], [8.011, 8.719, 11.011], [5.257, 3.793, 6.644], [1.049, 0.831, 7.782], [4.862, 7.174, 13.954], [5.643, 7.14, 5.99], [7.098, 10.354, 5.715], [4.621, 2.278, 10.518], [4.23, 8.763, 10.175], [0.276, 7.023, 7.318], [9.409, 1.057, 11.28], [6.9, 5.032, 11.664], [0.288, 2.974, 9.056], [8.124, 0.929, 5.053], [9.33, 7.798, 10.643], [2.178, 4.28, 20.243], [0.576, 1.698, 23.516], [0.576, 6.953, 23.515], [5.829, 2.852, 23.938], [10.327, 0.037, 12.148], [4.099, 5.583, 16.512], [9.33, 8.103, 23.939], [9.327, 9.538, 22.411], [4.393, 0.385, 19.732], [2.494, 9.866, 20.139], [2.321, 8.101, 23.941], [7.576, 6.955, 23.52], [7.576, 0.449, 21.93], [4.075, 0.449, 21.928], [2.326, 4.287, 22.418], [5.826, 8.102, 23.947], [9.326, 5.661, 23.888], [9.399, 4.525, 20.247], [7.422, 9.107, 17.181], [3.735, 7.051, 19.498], [1.625, 8.202, 15.412], [2.564, 8.352, 18.507], [7.769, 0.826, 19.816], [4.309, 4.343, 18.075], [7.58, 3.175, 22.123], [4.076, 5.7, 21.933], [0.579, 5.692, 21.935], [0.544, 3.715, 17.523], [0.578, 3.166, 22.126], [4.076, 6.951, 23.519], [5.823, 0.411, 23.885], [2.325, 9.536, 22.41], [4.4, 9.394, 18.293], [0.576, 8.416, 22.116], [2.329, 5.659, 23.889], [5.828, 4.292, 22.414], [9.092, 9.737, 20.237], [6.123, 8.277, 18.363], [2.605, 6.858, 16.946], [5.826, 9.54, 22.415], [9.33, 4.29, 22.417], [7.688, 5.374, 19.71], [7.356, 4.205, 18.197], [7.855, 7.234, 19.02], [5.926, 2.77, 18.173], [6.082, 9.684, 20.144], [2.324, 2.848, 23.946], [5.832, 4.687, 20.312], [4.077, 3.174, 22.129], [4.923, 5.714, 14.725], [10.298, 7.947, 16.389], [3.923, 5.198, 19.853], [5.467, 6.754, 17.325], [9.325, 0.408, 23.883], [4.077, 8.423, 22.13], [0.576, 0.442, 21.932], [5.949, 1.845, 20.084], [9.541, 1.838, 19.923], [7.575, 5.701, 21.935], [4.111, 1.668, 18.268], [0.438, 0.073, 19.711], [9.326, 2.85, 23.943], [5.824, 5.66, 23.888], [3.389, 7.839, 14.24], [7.576, 1.705, 23.512], [9.398, 8.672, 17.899], [7.575, 8.423, 22.129], [2.325, 0.406, 23.882], [4.075, 1.701, 23.514], [0.438, 3.348, 19.47], [0.624, 8.442, 19.07], [5.99, 3.027, 16.008], [1.908, 6.252, 12.189], [1.122, 9.786, 14.325], [2.142, 1.43, 16.688], [10.068, 0.018, 17.879], [7.463, 4.496, 15.11], [7.891, 0.8, 11.759], [1.034, 6.432, 14.599], [3.458, 3.471, 15.569], [7.175, 1.24, 17.96], [0.817, 1.782, 13.766], [3.711, 0.189, 11.452], [6.077, 3.361, 12.424], [8.9, 5.769, 13.342], [1.507, 1.685, 19.11], [0.549, 4.362, 13.19], [0.591, 5.057, 15.99], [6.773, 10.216, 14.895], [9.087, 0.258, 14.518]]}, "structure_after_r2SCAN": {"cell_angstrom": [10.5, 10.5, 29.0], "elements": "O O O O O O Si O O O O Si O Si O O O O O O Si Si O O O Si O O Si Si O O Si O O O Si Si O O O Si O Si O Si O O O O O Si Si Si O O Si Si O Si O Si O Si O O O Si O O O Si O Hf Hf O O Hf O Hf Hf O O Hf O O Hf O O O O O Hf Hf Hf O O O O O O Hf O Hf O O O Hf O Hf O Hf Hf Hf O O Hf O O O O O O Hf O O O O O O O O Hf O O O Hf Hf O O Hf Hf O O Ac O Ac O Hg O O O O O Ac Hg Hg O O Hg Ac O", "tags": "011100101001001010101011100101000010110010110100011001110010010011011101122211221122222221111111222122221222111221111121211112221121122121222111111111111111111111", "positions_angstrom": [[5.513, 0.102, 5.366], [9.668, 0.686, 9.695], [6.305, 7.892, 14.512], [6.242, 6.919, 9.985], [1.048, 9.253, 6.13], [4.401, 6.578, 8.254], [4.353, 3.509, 9.509], [0.268, 1.223, 5.325], [6.031, 9.664, 12.395], [9.171, 1.807, 7.311], [7.974, 6.078, 5.197], [5.022, 2.116, 14.97], [6.774, 4.021, 6.175], [9.333, 6.546, 7.938], [9.902, 2.338, 11.842], [2.059, 8.61, 8.443], [10.832, 8.462, 10.335], [5.366, 3.629, 8.257], [9.233, 6.632, 9.543], [2.837, 3.448, 8.816], [5.12, 7.681, 9.136], [8.251, 4.642, 5.975], [4.572, 4.874, 10.514], [9.934, 6.861, 12.16], [4.482, 0.594, 15.122], [6.03, 10.327, 8.38], [4.247, 4.987, 6.212], [6.335, -0.078, 9.95], [10.263, 1.562, 8.463], [1.769, 9.043, 9.955], [8.074, 7.434, 7.384], [4.642, 2.486, 5.958], [9.298, 1.867, 5.691], [9.106, 3.44, 5.253], [2.552, 9.072, 16.849], [2.879, 0.58, 5.865], [7.147, 9.849, 11.29], [0.826, 2.697, 12.539], [4.71, 0.629, 7.839], [7.489, 8.835, 5.27], [5.362, 2.062, 13.36], [4.408, 0.924, 6.249], [2.899, 8.064, 10.82], [10.726, 0.059, 13.724], [7.22, 0.104, 7.326], [5.798, 5.837, 11.092], [5.75, 8.758, 8.143], [9.016, 5.047, 7.365], [2.831, 7.26, 6.309], [1.903, 2.822, 11.286], [2.152, -0.009, 10.403], [1.318, 0.357, 6.245], [1.547, 7.996, 7.036], [1.54, 3.625, 9.809], [5.066, 6.677, 12.272], [1.337, 5.136, 10.222], [7.268, 7.373, 5.95], [4.265, 6.544, 6.632], [8.218, 8.655, 10.977], [5.257, 3.793, 6.644], [1.049, 0.831, 7.782], [5.092, 7.076, 13.893], [5.643, 7.14, 5.99], [7.098, 10.354, 5.715], [4.701, 2.301, 10.484], [4.144, 8.538, 10.245], [0.276, 7.023, 7.318], [9.517, 0.865, 11.297], [7.144, 5.049, 11.521], [0.264, 2.957, 9.094], [8.124, 0.929, 5.053], [9.507, 7.63, 10.795], [2.74, 3.668, 19.984], [1.126, 1.035, 23.256], [1.126, 6.29, 23.254], [6.379, 2.188, 23.678], [10.374, -0.204, 12.163], [4.506, 5.102, 16.283], [9.88, 7.44, 23.679], [9.877, 8.875, 22.15], [4.938, -0.234, 19.479], [3.057, 9.252, 19.914], [2.871, 7.438, 23.68], [8.126, 6.292, 23.259], [8.126, -0.214, 21.67], [4.626, -0.214, 21.667], [2.876, 3.624, 22.157], [6.377, 7.439, 23.687], [9.877, 4.998, 23.628], [9.919, 3.888, 19.978], [7.858, 8.588, 17.246], [4.467, 6.494, 19.191], [1.915, 7.862, 15.323], [3.102, 7.8, 18.307], [8.359, 0.144, 19.466], [4.799, 3.793, 17.842], [8.13, 2.512, 21.863], [4.626, 5.037, 21.672], [1.129, 5.029, 21.675], [1.026, 3.138, 17.346], [1.128, 2.503, 21.865], [4.626, 6.288, 23.259], [6.373, -0.252, 23.624], [2.875, 8.873, 22.149], [4.933, 8.814, 17.997], [1.126, 7.753, 21.856], [2.879, 4.996, 23.629], [6.378, 3.628, 22.153], [9.628, 9.038, 20.033], [6.518, 7.558, 18.232], [3.073, 6.408, 16.769], [6.376, 8.876, 22.155], [9.88, 3.626, 22.156], [8.217, 4.726, 19.488], [7.852, 3.745, 17.813], [8.345, 6.571, 18.86], [6.355, 2.221, 18.002], [6.558, 9.002, 19.931], [2.874, 2.185, 23.685], [6.368, 3.931, 19.994], [4.627, 2.511, 21.868], [5.054, 5.516, 14.46], [10.646, 7.405, 16.279], [4.471, 4.617, 19.61], [6.107, 6.052, 17.007], [9.875, -0.255, 23.623], [4.627, 7.76, 21.87], [1.126, -0.221, 21.671], [6.531, 1.163, 19.812], [10.04, 1.214, 19.744], [8.125, 5.038, 21.675], [4.651, 1.066, 18.006], [0.977, -0.555, 19.494], [9.877, 2.187, 23.682], [6.374, 4.997, 23.627], [3.594, 7.708, 14.104], [8.127, 1.042, 23.252], [9.81, 8.02, 17.875], [8.126, 7.76, 21.868], [2.875, -0.257, 23.621], [4.625, 1.038, 23.253], [0.986, 2.725, 19.277], [1.16, 7.854, 18.886], [6.378, 2.366, 15.846], [2.2, 5.842, 12.224], [1.297, 9.5, 14.319], [2.439, 0.982, 16.415], [10.353, -0.577, 17.798], [8.044, 4.437, 15.74], [7.975, 0.69, 11.708], [1.512, 6.062, 14.563], [3.856, 3.178, 15.395], [7.684, 0.747, 17.641], [1.209, 1.452, 13.585], [4.018, 0.465, 11.789], [6.436, 3.457, 12.469], [9.024, 5.708, 13.666], [2.007, 1.061, 18.872], [0.801, 4.061, 13.315], [1.059, 4.593, 15.889], [7.16, 10.042, 15.198], [9.412, 0.214, 14.597]]}, "run_times": ["melt and quench of 2 cells with the learned potential PET-MAD, 64 runs (162 atoms): 2,187 to 12,971 s each on 4 vCPUs (AMD EPYC, Intel Xeon).", "r²SCAN relaxation, 117 runs (162 atoms): 395 to 4,771 s each on 16 vCPUs (AMD EPYC, Intel Xeon).", "HSE06 single point (162 atoms): 1,364 s on 16 vCPUs (AMD EPYC)."]}